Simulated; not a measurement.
{"formula": "Sc5NbC4", "space_group": "C2/m", "property": "Bader charges", "method": {"name": "r²SCAN, with Bader's analysis of the density", "program": "our DFT code", "known_error": "In our tests on over 100 crystals, our DFT code's and VASP's mean charges of an element differed by 0.01 e in the median, and by about 0.3 e at most, in perchlorates, where our DFT code's match a calculation with all the electrons."}, "notes": ["Sites are numbered by element in the order of the structure's list, and are given only where an element's atoms differ by 0.05 e or more.", "A Bader charge is not an oxidation state: in a salt it's usually smaller, and in an alloy it also counts how the atoms share the space.", "Our own script averages the atoms' charges, and gives any maximum of the density on a bond between two like atoms of a non-metal or metalloid to those atoms.", "Electrons between the atoms, as in an electride, count as an atom's unless the density has a maximum there."], "caution": "Some of these results are doubtful; see the notes after them.", "values": {"mean_charges_e": {"Sc": null, "Nb": 1.87, "C": -2.1}, "charges_of_unlike_sites_e": {"C1": -2.15, "C2": -2.05}, "mean_basin_volumes_Å3": {"Sc": 12.3, "Nb": 11.6, "C": 16.4}, "electrons_outside_the_atoms_per_formula_unit": null}, "structure": {"cell": {"a": 14.276, "b": 3.264, "c": 6.582, "beta": 103.25}, "sites": [["Sc", "2a", 0, 0, 0], ["Sc", "4i", 0.3335, 0, 0.6477], ["Sc", "4i", 0.3397, 0, 0.1862], ["Nb", "2c", 0, 0, 0.5], ["C", "4i", 0.1639, 0, 0.5859], ["C", "4i", 0.4994, 0, 0.7443]], "relaxed_in": "r²SCAN", "starting_structure": "a calculated one from the Alexandria database"}, "ground_state": {"method": "r²SCAN", "program": "our DFT code", "energy_above_hull_meV_per_atom": 18, "magnetic_order": "none"}, "notes_on_the_results": {"notes": ["The density has maxima away from the nuclei, whose 0.99 electrons per formula unit belong to no atom.", "Some are so faint that a small change of the density could remove them. Sc has +1.50 e with them and about +1.30 without, so its charge is not settled.", "The basins leave out 7% of the cell, where the density is under 0.001 electrons per bohr³ or belongs to no atom."]}, "run_times": {"this_property": ["Our DFT code, r²SCAN single point with Bader charges (10 atoms, 648 k-points): 13 s on 16 vCPUs (AMD EPYC)."]}}